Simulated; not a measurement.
{"formula": "K3Ta2AsS11", "space_group": "Cc", "property": "an insulator's gap by GW with its levels iterated, and r²SCAN's screening held", "method": {"name": "evGW₀, starting from the crystal as relaxed in r²SCAN", "program": "VASP 6.6.1; our DFT code", "as_run": ["evGW₀, by VASP on top of our DFT code's G₀W₀, on the structure that r²SCAN relaxed in our DFT code, without spin–orbit coupling or phonons. The levels in G are iterated, while the orbitals and the screening stay r²SCAN's."], "by_quantity": ["band gap, least direct gap: evGW₀"], "in_general": "The quasiparticle levels are put back into the Green's function until they reproduce themselves, while the orbitals and the screening stay r²SCAN's. That suits s and p semiconductors, and fails where r²SCAN's bands are poor. Spin–orbit coupling and phonons are left out. On nine simple solids it missed measured gaps, with phonons' effect removed, by 0.1 eV on average and 0.4 at worst. Our DFT code calculates the first step and VASP the further cycles. Our own scripts extrapolate the first step in plane waves and k-points, add the cycles' change, and interpolate onto denser bands."}, "notes": ["evGW₀, by VASP on top of our DFT code's G₀W₀, on the structure that r²SCAN relaxed in our DFT code, without spin–orbit coupling or phonons. The levels in G are iterated, while the orbitals and the screening stay r²SCAN's."], "structure": {"cell": {"a": 14.444, "b": 12.679, "c": 9.607, "beta": 99.81}, "sites": [["K", "4a", 0, 0.0661, 0], ["K", "4a", 0.1236, 0.413, 0.7592], ["K", "4a", 0.2455, 0.0709, 0.6598], ["Ta", "4a", 0.1998, 0.23, 0.2801], ["Ta", "4a", 0.3892, 0.2914, 0.098], ["As", "4a", 0.4626, 0.1496, 0.8344], ["S", "4a", 0.0368, 0.1667, 0.6865], ["S", "4a", 0.0974, 0.3024, 0.0721], ["S", "4a", 0.1176, 0.3488, 0.4263], ["S", "4a", 0.1327, 0.0803, 0.3324], ["S", "4a", 0.2048, 0.2047, 0.0263], ["S", "4a", 0.3028, 0.4562, 0.0386], ["S", "4a", 0.3077, 0.4066, 0.2444], ["S", "4a", 0.3315, 0.2506, 0.4795], ["S", "4a", 0.3668, 0.1666, 0.3103], ["S", "4a", 0.4001, 0.3104, 0.844], ["S", "4a", 0.4066, 0.0993, 0.0324]], "relaxed_in": "r²SCAN", "starting_structure": "a measured one from the Crystallography Open Database"}, "values": {"band_gap_by_evGW₀_in_eV": 3.55, "least_direct_gap_by_evGW₀_in_eV": 3.62}, "notes_on_the_results": {"notes": ["Band gap by evGW₀: 3.55 eV, indirect, from the zone-boundary point k = (1, 0, 0) to the zone-boundary point k = (1, 0, −0.5). The least direct gap is 3.62 eV, at a point near k = (0.2, 0.8, −0.37). Here k is in the reciprocal axes of the conventional cell.", "Between the two edge states r²SCAN gives a gap of 2.15 eV, one step of GW from it gives 3.33 and evGW₀ gives 3.55.", "One step keeps only the share Z of the correction, 0.76 at the top and 0.78 at the bottom, and iterating the levels restores part of the rest.", "Convergence: the first step is our DFT code's, extrapolated in its k-mesh and basis, with a remainder that is fitted to higher cutoffs in small cells. What the cycles add to it is VASP's, on 2 k-points with the screening cut off at 100 eV. The numerical error is about ±0.10 eV, its largest part from the first step's extrapolations.", "Spin–orbit coupling narrows r²SCAN's gap by 0.02 eV, which isn't included."], "on_the_method": {"caveats": ["The numerical error is about ±0.10 eV, its largest part from the first step's extrapolations."], "uncertainty_of_the_calculation": {"band gap": "0.1 eV"}}}, "run_times": {"this_calculation": ["Our DFT code, G₀W₀@r²SCAN quasiparticle energies with their ground state, 2 runs (34 atoms): 37 s (1 k-point, 2,280 bands, 105 eV screening cutoff) and 70 s (4 k-points, 2,102 bands, 100 eV screening cutoff) on 16 vCPUs.", "Our DFT code, G₀W₀@r²SCAN quasiparticle energies with their ground state, 3 runs (34 atoms): from 56 s (1 k-point, 4,333 bands, 165 eV screening cutoff) to 5.5 min (1 k-point, 8,413 bands, 260 eV screening cutoff) on 60 vCPUs (AMD EPYC), summing to 7.9 min.", "Our DFT code, G₀W₀@r²SCAN quasiparticle energies with their ground state (34 atoms, 1 k-point, 2,102 bands, 100 eV screening cutoff): 37 s on 4 vCPUs (Intel Xeon).", "Our DFT code, r²SCAN+SOC single point with band energies (34 atoms, 12 k-points, with a search for the band edges over many further k-points): 1.8 min on 16 vCPUs (Intel Xeon).", "Our DFT code, r²SCAN single point with band energies (34 atoms, 12 k-points, bands at 3 k-points): 12 s on 16 vCPUs (Intel Xeon)."]}}